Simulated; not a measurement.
{"formula": "Hf3ZrO8", "space_group": "P1", "property": "point defect", "of": {"defect": "Fe on Hf's site", "site": ["Hf", "1a", 0.5346, 0.5004, 0.9356]}, "method": {"name": "HSE06 supercell at one k-point, with the atoms held where r²SCAN left them after a search in PBEsol, and corrected for its size", "program": "VASP 6.6.1, with our DFT code for the band gap and the permittivities, and pydefect 0.10.1 for the correction", "known_error": "Twelve levels of V to Ni in five semiconductors, none an oxide or halide, lay 0.2 eV too near the valence band on average and up to 0.75."}, "notes": ["Where Fe has a partly filled d or f shell, its levels are less sure, since its structures and spins are r²SCAN's, and a hybrid too can misplace such a shell.", "Only the nearest neighbours are listed, so longer bonds may be left out.", "The remaining notes are on the crystal's structure and ground state.", "The gap in r²SCAN is typically 20 to 30% too narrow, by our tests."], "caution": "Some of these results are doubtful; see the notes after them.", "structure": {"cell": {"a": 5.041, "b": 5.069, "c": 5.256, "alpha": 90.09, "beta": 90.01, "gamma": 90.15}, "sites": [["Hf", "1a", 0, 0, 0], ["Hf", "1a", 0, 0.5007, 0.4353], ["Hf", "1a", 0.5346, 0.5004, 0.9356], ["Zr", "1a", 0.5329, 0.0008, 0.4989], ["O", "1a", 0.1954, 0.1417, 0.3358], ["O", "1a", 0.2008, 0.6429, 0.1035], ["O", "1a", 0.3369, 0.1406, 0.8374], ["O", "1a", 0.3373, 0.6371, 0.6027], ["O", "1a", 0.7301, 0.2514, 0.1981], ["O", "1a", 0.7312, 0.7498, 0.2353], ["O", "1a", 0.8069, 0.2504, 0.7001], ["O", "1a", 0.8076, 0.7491, 0.7367]], "relaxed_in": "r²SCAN", "starting_structure": "an ordered model of a disordered alloy, made by putting other elements into a structure from the Materials Project or the Crystallography Open Database and relaxing it with the learned potential PET-OMat"}, "values": {"host_band_gap_eV": 5.78, "stable_charges": [1, 0, -1, -2], "transition_levels": [{"charges": "+1/0", "above_valence_band_eV": 0.53, "below_conduction_band_eV": 5.25}, {"charges": "0/-1", "above_valence_band_eV": 0.68, "below_conduction_band_eV": 5.1}, {"charges": "-1/-2", "above_valence_band_eV": 3.21, "below_conduction_band_eV": 2.57}]}, "ground_state": {"method": "r²SCAN", "program": "our DFT code", "energy_above_hull_meV_per_atom": 20, "magnetic_order": "none"}, "repeats": [{"of": "the study of a defect in HSE06", "report": ["Our DFT code repeated one HSE06 run for each charge that counts, on the structure that was picked from VASP's runs, with its own PAW files. Counting from the valence-band top, it has (+1/0) at 0.65 eV (0.53 eV); (0/−1) at 0.83 eV (0.68 eV); (−1/−2) at 3.41 eV (3.21 eV). VASP's values are in brackets. The gap, the step from the supercell's k-point to the true valence-band top and the permittivity weren't repeated. Our DFT code's orbitals weren't examined, so VASP's runs decide which states count."], "run_times": {"this_calculation": ["Our DFT code, HSE06 single point, 7 runs (96 atoms, 1 k-point): from 1.8 min to 5.9 min (spin-polarised, charged cell) on 16 vCPUs (AMD EPYC), summing to 30 min.", "pydefect, finite-size charge corrections, 5 runs: 3 s each on 4 vCPUs (AMD EPYC), summing to 15 s.", "Our DFT code, r²SCAN single point with band energies (12 atoms, 128 k-points, bands at 26 k-points): 20 s on 4 vCPUs (AMD EPYC).", "Together these used 8.1 vCPU-hours."]}}], "notes_on_the_results": {"notes": ["Charges from +4 to −4 were calculated, in a supercell of 96 atoms whose images lie 10.5 Å apart. There, at one mean-value k-point, away from Γ, VASP relaxed 47 defect structures with PBEsol, and then, with r²SCAN, the best at each charge that the defect held. A relaxation stops, often at its first step in the second functional, once it is predicted to gain under 4 meV more in the first or 8 meV in the second, and that gain is counted. One that runs out of steps may have up to 50 meV left. The size correction (after Kumagai and Oba) uses a static permittivity of 20 to 25 by axis. Of three sites it is on the one that is lowest at a charge of −2, by 0.00 and 0.02 eV in PBEsol. Its other charges were started only there, and on another site its levels may differ.", "VASP then ran HSE06 on seven of the defect's structures and on the perfect cell, with the atoms held. Those are the states that were stable in r²SCAN or might become so, and the hybrid hasn't tested any other charge. The valence-band top is the perfect cell's highest level, moved by r²SCAN's step from its k-point to the true top, and the gap of 5.8 eV is HSE06's by our DFT code. These values leave out spin–orbit coupling, which narrows the ground state's gap by 0.03 eV.", "As the Fermi level rises through the gap, the defect's charge goes from +1 to 0, then −1, then −2. (+1/0) lies 0.53 eV above the valence-band top and 5.25 eV below the conduction-band bottom. (0/−1) lies 0.68 eV above the valence-band top and 5.10 eV below the conduction-band bottom. (−1/−2) lies 3.21 eV above the valence-band top and 2.57 eV below the conduction-band bottom.", "Counting from the valence-band top, the study from r²SCAN's energies, in the same gap, has (+1/0) at 1.16 eV; (0/−1) at 1.36 eV; (−1/−2) at 3.56 eV; (−2/−3) at 5.30 eV; (−3/−4) at 5.48 eV.", "At a charge of −2, with four unpaired electrons and 95% of the atoms' spin on one Fe, it has 6 O at 2.02 to 2.40 Å, where Hf had 7 O at 2.03 to 2.25 Å. At a charge of −1, with five unpaired electrons and 87% of the atoms' spin on one Fe, it has 6 O at 1.93 to 2.29 Å, where Hf had 7 O at 2.03 to 2.25 Å. At a charge of 0, with four unpaired electrons and 89% of the atoms' spin on one Fe, it has 5 O at 1.80 to 2.06 Å, where Hf had 7 O at 2.03 to 2.25 Å, and lies 0.3 Å off the site. At a charge of +1, with three unpaired electrons and 85% of the atoms' spin on one Fe, it has 6 O at 1.76 to 2.01 Å, where Hf had 7 O at 2.03 to 2.25 Å, and lies 0.3 Å off the site.", "In HSE06 some of the charge is in a band at a charge of +4, so that state is left out.", "The charge 0 is stable by only 0.08 eV, which is within this method's error, so it may not be stable at all. HSE06 often makes so wide a gap too narrow, by a few tenths of an eV or, in the widest, by over 2 eV, so levels may lie further from one edge or both than is given, and one just inside the true gap may be missed."]}, "run_times": {"this_property": ["Our DFT code, r²SCAN single point (12 atoms, 90 k-points): 11 s on 4 vCPUs (AMD EPYC).", "Our DFT code, HSE06 single point with band energies (12 atoms, 36 k-points, bands at 2 k-points): 37 s on 16 vCPUs (AMD EPYC).", "Our DFT code, r²SCAN single point with band energies (12 atoms, 128 k-points, bands at 4 k-points): 13 s on 4 vCPUs (AMD EPYC).", "Our DFT code, r²SCAN DFPT Γ-point phonons, permittivity and Born charges with their ground state (12 atoms, 90 k-points, 90-point k-mesh for the density and further k-points of its own for the field's response): 76 s on 16 vCPUs (Intel Xeon).", "pydefect, finite-size charge corrections, 55 runs: 2 to 3 s each on 4 vCPUs (AMD EPYC), summing to 2.4 min.", "Its runs, timed or not, include those on the perfect crystal, and the semilocal search for the defect's structures."]}}